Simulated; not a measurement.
{"formula": "NaIr3B2", "space_group": "P6/mmm", "property": "electric field gradients and quadrupole couplings", "method": {"name": "r²SCAN", "program": "dft", "known_error": "These runs use's own PAW data, which differ from the ground state's."}, "notes": ["The gradients are for atoms at rest. Vzz is the tensor's principal value of largest size. A coupling is the size of eQVzz/h, for the isotope's tabulated quadrupole moment Q (Stone, IAEA, INDC(NDS)-0833, 2021).", "Spin–orbit coupling is left out, which can move the gradients at and beside Ir. In our tests it moved some heavy elements' by next to nothing, and Bi's in Bi₂Se₃ by over half."], "caution": "Some of these results are doubtful; see the notes after them.", "structure": {"cell": {"a": 5.628, "c": 2.845}, "sites": [["Na", "1a", 0, 0, 0], ["Ir", "3g", 0.5, 0, 0.5], ["B", "2c", "1/3", "2/3", 0]], "relaxed_in": "r²SCAN", "starting_structure": "a calculated one, made by putting other elements into a structure from the Materials Project or the Crystallography Open Database and relaxing it with the learned potential PET-OMat"}, "values": {"sites": {"Na": {"Vzz_1e21_V_per_m2": 1.25, "asymmetry": 0.0, "isotope": "23Na", "quadrupole_coupling_size_MHz": 3.15, "highest_NQR_line_MHz": 1.57}, "Ir": {"Vzz_1e21_V_per_m2": 16.3, "asymmetry": 0.25, "Vzz_axis": "at right angles to c", "isotope": "191Ir", "quadrupole_coupling_size_MHz": 321, "highest_NQR_line_MHz": 162}, "B": {"Vzz_1e21_V_per_m2": 0.16, "asymmetry": 0.0, "isotope": "11B", "quadrupole_coupling_size_MHz": 0.159, "highest_NQR_line_MHz": 0.079}}}, "ground_state": {"method": "r²SCAN", "program": "dft", "energy_above_hull_meV_per_atom": 14, "magnetic_order": "none"}, "notes_on_the_results": {"notes": ["By Löwdin's projections in the DFT code, Ir's d orbitals hold 7.92 electrons, and dxy + dx²−y² − (dxz + dyz)/2 − dz² is −0.54, with z along the axis of Vzz. These counts move charge from anions to cations, so they compare only between sites with like neighbours, and to about 0.03 electron. A positive imbalance makes Vzz more positive, but uneven p orbitals, which aren't counted, often outweigh it.", "The gradient at Ir is less sure than the known error says.", "At Na and B, a coarser mesh of k-points may change the gradient by up to a quarter, or by 0.04 × 10²¹ V/m² where it is small."]}, "run_times": {"this_property": ["r²SCAN single point with electric field gradients (6 atoms, 6,525 k-points): 42 s on 4 vCPUs (Intel Xeon).", "r²SCAN single point with electric field gradients on a coarser k-mesh as a check (6 atoms, 3,168 k-points): 13 s on 4 vCPUs (Intel Xeon).", "r²SCAN single point (6 atoms, 1,377 k-points): 5 s on 4 vCPUs (AMD EPYC).", "Together these used 4.0 vCPU-minutes."]}}